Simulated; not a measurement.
{"fragment": "CHCCCHCHO", "formula": "C5H3O", "face": "Rh(100)", "about": "Part of a network of reactions for the thermal atomic layer deposition of Rh on itself. The slab was cut from the crystal at rev-vdW-DF2's lattice (a = 3.811 Å), and is 7.6 Å thick, with its lowest 60% of atoms held. In rev-vdW-DF2 its surface energy is 14% above that of the lowest face that was tried, (111). In rev-vdW-DF2's tests of this slab with Cl, CO and an adatom, a finer k-mesh than the energies' moved an energy of adsorption by up to 0.01 eV (0.6%), a wider cell (where the site was the same) by 0.007 eV (0.4%), and more held layers by 0.02 eV (1.1%), where the percentages are of those energies' mean size.", "method": "Plane-wave PAW DFT. rev-vdW-DF2 made the structures and vibrations, from starts that learned potentials proposed, and r²SCAN+rVV10, optB88-vdW and RPBE are single points on those structures. optB88-vdW is close kin to rev-vdW-DF2, so their agreement shows little, and RPBE has no dispersion, so it binds large fragments too weakly. A star marks what is adsorbed. Each fragment is alone in its cell on a clean face, where a film that grows is crowded and rough. Energies are electronic, with no zero-point energy unless they say so. The slab is Rh80, with its lowest 48 atoms held, in a cell of 1.16 nm² by 25 Å, with a dipole correction. Its k-mesh is 2×2 shifted for structures and 3×3 for energies, which are extrapolated from a Gaussian smearing of 0.2 eV. Each energy had a search for lower electronic states. rev-vdW-DF2's also tested for a magnet, and the other methods have spin only where it found one. Free molecules and solids were relaxed in rev-vdW-DF2 too, in cells and meshes of their own, and each method has one cutoff for them and the slab. Atoms count as bonded within 1.22 times the sum of their covalent radii plus 0.1 Å, and hollows of different stacking aren't told apart. Wavenumbers are with the slab held still, so by the reduced mass the stretch of a bond to one of its atoms is too low, by up to about half where that atom is much the lighter.", "search": "The learned potential PET-MAD relaxed 112 starts, which were made by docking it at random sites. It then tried 96 changes to the lowest. Another learned potential relaxed 144 more starts. DFT relaxed 5 of the proposed structures.", "known_errors": ["Against 9 binding energies of H, O and small molecules on Ru, Rh and Ir, derived from measurements, the mean absolute error was 0.33 eV (29% of the mean size) in rev-vdW-DF2, 0.49 (43%) in r²SCAN+rVV10, 0.33 (29%) in optB88-vdW and 0.29 (25%) in RPBE. In rev-vdW-DF2, all of them were too strong. RPBE's error is mostly that of NH₃ and two alkanes, which it binds too weakly or not at all. In rev-vdW-DF2, 7 differences between them of over 0.2 eV (0.61 on average) were 25% off, and 100% had the right sign. So rev-vdW-DF2 missed our pass mark (0.2 eV and 25%, with differences under 50% off and 85% right in sign). Trends between faces are barely tested. No measured case had a halogen, a precursor or a large ligand, or was on Mo or a compound.", "A random 75 early fragments were searched again, about three times as hard and from another seed. In rev-vdW-DF2 that found a state over 0.1 eV lower (3% of a mean formation energy) in 6 of them, by at most 0.8 eV. The larger ones among them had had about 50 to 65 starts on PET-MAD, where later ones have 112."], "first_starts_that_became_something_else_on_PET-MAD": {"CHCCCCHO* + H*": 5, "CCCCHCHO* + H*": 4, "CHCCCHCO* + H*": 3, "cyclo[CCCHCH(O)CH]*": 1, "others": 2}, "formation_energy_eV": {"reaction": "5 CH4(g) + H2O(g) → CHCCCHCHO* + 9.5 H2(g)", "rev-vdW-DF2": 5.18, "r²SCAN+rVV10": 5.62, "optB88-vdW": 5.24, "RPBE": 7.32, "range": "2.14 eV, 37% of their mean size (0.44 eV without RPBE)", "signs": "agree"}, "in_rev-vdW-DF2": {"bonded": "C to 2 Rh (×3); C to 1 Rh (×2); O to 1 Rh", "bonds_to_the_slab_Å": {"C1–Rh(s)": [2.06, 2.07], "C3–Rh(s)": [2.15, 2.15], "C4–Rh(s)": [2.06, 2.14], "C5–Rh(s)": [2.32], "C7–Rh(s)": [2.21], "O9–Rh(s)": [2.02]}, "own_bonds_Å": {"C1–H2": 1.1, "C1–C3": 1.39, "C3–C4": 1.36, "C4–C5": 1.43, "C5–H6": 1.09, "C5–C7": 1.44, "C7–H8": 1.1, "C7–O9": 1.33}, "bader_charge_e": -0.78, "bader_charges_e": {"C1": -0.14, "H2": 0.09, "C3": -0.27, "C4": -0.15, "C5": -0.04, "H6": 0.07, "C7": 0.6, "H8": 0.06, "O9": -1.0}, "work_function_eV": {"clean": 5.37, "with_it": 4.89}, "d_band_centre_of_the_bonded_atoms_when_clean_eV": -1.7, "largest_move_of_a_slab_atom_Å": 0.18, "wavenumbers_cm-1": "92 149 230 283 303 340 347 361 376 441 484 532 638 676 766 808 854 986 1010 1147 1203 1337 1343 1635 2963 3012 3046", "poses_and_their_eV_above_it_on_the_structures_mesh": [["C to 2 Rh (×3); C to 1 Rh (×2); O to 1 Rh", 0.0], ["C to 2 Rh (×3); C to 1 Rh (×2); O to 1 Rh", 0.04], ["C to 2 Rh (×3); C to 1 Rh (×2); O to 2 Rh", 0.05], ["C to 2 Rh (×3); O to 2 Rh", 0.33]], "structure_Å": "C1 0.00 0.00 1.56; H2 0.55 0.02 2.51; C3 -1.39 -0.05 1.49; C4 -2.74 -0.03 1.62; C5 -3.84 -0.80 2.09; H6 -3.61 -1.68 2.70; C7 -5.21 -0.34 2.11; H8 -5.93 -0.94 2.68; O9 -5.53 0.93 1.92; Rh(s) 0.48 -1.34 0.07; Rh(s) 0.45 1.36 0.08; Rh(s) -2.24 -1.41 0.06; Rh(s) -2.32 1.37 0.17; Rh(s) -4.99 -1.36 0.16; Rh(s) -5.00 1.44 0.04"}, "run_times": ["a search for a fragment's poses with the learned potential PET-MAD (89 atoms): 670 s on 16 vCPUs (AMD EPYC).", "relaxations with a learned potential, and not DFT (89 atoms): 23 s on one shared H100.", "rev-vdW-DF2 relaxation of a slab, 6 runs (80 to 89 atoms): 67 to 577 s each on 16 vCPUs (AMD EPYC, Intel Xeon).", "rev-vdW-DF2 single point on a slab, with a search for lower electronic states, 4 runs (80 to 89 atoms): 36 to 565 s each on 16 vCPUs (AMD EPYC, Intel Xeon).", "r²SCAN+rVV10 single point on a slab, with a search for lower electronic states, 2 runs (80 to 89 atoms): 157 to 228 s each on 16 vCPUs (AMD EPYC).", "optB88-vdW single point on a slab, with a search for lower electronic states, 2 runs (80 to 89 atoms): 85 to 129 s each on 16 vCPUs (AMD EPYC, Intel Xeon).", "RPBE single point on a slab, with a search for lower electronic states, 2 runs (80 to 89 atoms): 87 to 153 s each on 16 vCPUs (AMD EPYC, Intel Xeon).", "rev-vdW-DF2 force constants of an adsorbate by finite differences in the DFT code, 2 runs (89 atoms): 479 to 636 s each on 16 vCPUs (AMD EPYC)."]}